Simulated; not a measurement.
{"formula": "ZnGa2O4", "space_group": "Fd-3m", "property": "relaxed structure and ground state", "method": {"name": "SCAN", "program": "VASP 6.6.1", "in_general": "The crystal is relaxed with density functional theory in VASP, a plane-wave PAW code, using SCAN, a meta-GGA functional, with spin. DFT starts from a learned potential's guess (PET-MAD or PET-OMat) where that lies near the starting structure, and from the starting structure too where the guess goes far. A few collinear magnetic orders are tried wherever a moment survives, and the relaxation keeps the starting symmetry unless such an order lowers it. All this is at 0 K, for perfectly ordered crystals, without zero-point energy, spin–orbit coupling, a Hubbard U or long-range dispersion forces. VASP gives the energies, forces and stresses, and our own optimiser moves the atoms and the cell, with the stress corrected for the finite cutoff."}, "values": {"volume_Å3_per_atom": 10.3, "density_g_per_cm3": 6.19, "formation_energy_eV_per_atom": -1.977, "band_gap_eV": 3.11, "least_direct_gap_eV": 3.3, "magnetic_order": "none"}, "structure": {"origin_choice": 2, "cell": {"a": 8.325}, "sites": [["Zn", "8a", 0.125, 0.125, 0.125], ["Ga", "16d", 0.5, 0.5, 0.5], ["O", "32e", 0.2615, 0.2615, 0.2615]], "relaxed_in": "SCAN", "starting_structure": "a calculated one from the Materials Project", "before_relaxation": {"space_group": "Fd-3m", "origin_choice": 2, "cell": {"a": 8.342}, "sites": [["Zn", "8a", 0.125, 0.125, 0.125], ["Ga", "16d", 0.5, 0.5, 0.5], ["O", "32e", 0.2615, 0.2615, 0.2615]]}}, "notes_on_the_results": {"notes": ["Relaxed ZnGa₂O₄: space group Fd-3m, 14 atoms in the primitive cell, 10.30 Å³ per atom, 6.19 g/cm³", "Neighbours: Zn has 4 O at 1.97 Å [ZnO₄ tetrahedron]. Ga has 6 O at 1.99 Å [GaO₆ octahedron, angles 84 to 96°]. O has 1 Zn at 1.97 Å and 3 Ga at 1.99 Å. The shortest Ga–Ga distance is 2.94 Å, Zn–Ga 3.45 Å and Zn–Zn 3.60 Å.", "Formation energy: −1.977 eV per atom, from hcp Zn (space group P6_3/mmc), α-Ga (space group Cmce) and O₂ molecules.", "Magnetism: no moments survive from a start with parallel spins.", "Band gap (SCAN): 3.11 eV, indirect, from a point near k = (0.56, 0.56, 0) to Γ. The least direct gap is 3.30 eV, at Γ. Here k is in the reciprocal axes of the conventional cell."]}, "run_times": {"this_calculation": ["VASP, SCAN single point, 2 runs (14 atoms): 5.5 min (5×5×5 k-mesh) and 28 min (3×3×3 k-mesh, spin-polarised, light settings) on 4 vCPUs.", "The learned potential PET-OMat, finite-difference Hessian to precondition DFT's relaxation (14 atoms): 9 s on 4 vCPUs (AMD EPYC).", "VASP, SCAN relaxation (14 atoms, 3×3×3 k-mesh, 3 steps): 5.6 min on 16 vCPUs (AMD EPYC).", "VASP, SCAN single point with band energies (14 atoms, 4×4×4 k-mesh, bands at 42 k-points): 21 min on 4 vCPUs (AMD EPYC).", "Together these used 5.1 vCPU-hours."]}}